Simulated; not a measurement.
{"material": "amorphous SiO₂/largely crystalline HfO₂ with an oxide layer of 75% Th and 25% Ge", "family": "dipole layers between amorphous silica and largely crystalline hafnia", "design": {"dopant": "Ge", "codopant": "Th", "share": 75}, "added_cations_1e14_per_cm2": {"Ge": 1.81, "Th": 5.44}, "method": "Learned potentials made this structure. NEP89 quenched the two films, and PET-MAD relaxed them, and then, with every mass set to 25 u, melted the middle of the stack at 5000 K, held it at 3200 K for 4.5 ps, cooled it to 1400 K in 9 ps and then to 100 K, and relaxed it. r²SCAN at 500 eV (PAW, Γ point, dipole correction) then relaxed it for up to 12 steps, towards 0.12 eV/Å. Atoms tagged 0 stayed where the potentials put them, and those tagged 2 moved as one body. The undoped stacks' and crystalline oxides' values were calculated beforehand in the DFT code, with the same PAW files. A threshold shift is the vacuum step of a blank, which is the same stack with a layer of HfO₂, less this stack's.", "check_against_measurements": "This method missed its check: for six elements, differences between mean shifts were 0.32 V off, where 0.25 was allowed and predicting no change gives 0.44. That supports a large change's direction, and not its size. The other quantities are unchecked. No measured shift was compared for Ge. No measured shift was compared for Th.", "limits": "There is no silicon channel, gate metal or fixed charge, and the layer was put at the interface by hand. The potentials have no explicit long-range electrostatics. PET-MAD's energies favour large dipoles more than r²SCAN's do, so it probably exaggerates differences between layers. The slab's free faces can set its gap. The melt's height is fixed by an assumed volume for each oxide, which the added thickness mostly repeats.", "note": "This is one small glass. Its step scatters from glass to glass by 0.6 to 1.2 V, depending on the layer, so only the mean of many is a prediction. A state's shares are as the DFT code divides it among the atoms, and another division would give other shares.", "zero_of_the_shifts": "The blank only adds HfO₂ to HfO₂, which should shift nothing, yet its vacuum step lies 0.26 ± 0.05 V from that of the stack with no layer, for an unknown cause. So the zero of these shifts is unsure by about that much, and those from the blank were mostly more negative than the measured ones.", "threshold_shift_of_all_cells_V": {"mean": -0.305, "standard_error": 0.062, "cells": 126, "mean_from_the_stack_with_no_layer": -0.036}, "r2SCAN": {"vacuum_step_hafnia_less_silica_eV": -1.929, "slab_gap_eV": 3.715, "highest_filled_state_shares": {"O": 0.86, "Si": 0.02, "Hf": 0.01, "Th": 0.11, "Ge": 0.0}, "lowest_empty_state_shares": {"O": 0.44, "Si": 0.0, "Hf": 0.49, "Th": 0.04, "Ge": 0.02}, "threshold_shift_V": 0.468, "largest_force_left_eV_per_angstrom": 0.077, "dopants": {"Ge": {"effective_coordination_number": 3.93, "oxygen_bond_angstrom": 1.766, "share_of_its_oxygens_on_Si": 0.25, "share_of_its_oxygens_on_Hf": 0.62}, "Th": {"effective_coordination_number": 5.35, "oxygen_bond_angstrom": 2.315, "share_of_its_oxygens_on_Si": 0.29, "share_of_its_oxygens_on_Hf": 0.64}}, "Si_O_Si_bridges": 41, "oxygens_on_one_Si": 14, "O_O_bonds": 0}, "structure_from_the_learned_potentials": {"cell_angstrom": [10.5, 10.5, 30.0], "elements": "O Si O O O O O O O O O O O Si Si Si O O Si Si O O O O Si Si O Si Si O Si O Si O O O O Si O Si Si O O O Si O O O O O Si O O O O O O O Si O Si O Si O O Si Si Si Si O O O Hf O O Hf Hf O O O O O O O O O O O O Hf O O O Hf O Hf O O O O O O Hf O Hf O O Hf Hf Hf O O Hf O O O Hf Hf O O O O Hf O Hf Hf O Hf O Hf O Hf O O Hf Hf O O O Hf O O O Hf O Th O O Th Th Th Th O O Ge O O O O O O Th Ge O O O O O", "tags": "011001110001000011001101111100011001001110000010100101100001111000110011111211222221112122211112112122211122112122221122112121221122211222111212111111111111111111111111", "positions_angstrom": [[9.02, 7.674, 6.227], [8.756, 6.192, 13.255], [3.411, 9.109, 16.196], [6.569, 7.898, 8.837], [5.704, 0.952, 7.879], [4.387, 9.198, 18.599], [7.215, 6.007, 12.695], [4.722, 10.189, 11.134], [7.184, 9.766, 6.29], [5.627, 4.313, 5.661], [6.888, 3.154, 7.546], [2.352, 1.474, 10.233], [9.786, 10.264, 6.187], [10.114, 6.482, 6.565], [3.222, 9.884, 6.508], [6.782, 3.162, 5.918], [9.944, 5.298, 12.508], [2.229, 0.584, 14.542], [4.653, 4.762, 6.927], [9.652, 3.538, 6.202], [3.372, 7.82, 10.764], [0.79, 6.994, 10.701], [3.261, 10.345, 8.06], [5.568, 2.186, 9.943], [5.693, 6.204, 12.106], [1.973, 7.834, 9.922], [1.672, 9.445, 9.883], [0.874, 0.367, 15.489], [9.175, 4.836, 8.824], [6.327, 1.685, 5.427], [5.993, 0.391, 6.355], [6.997, 10.369, 9.959], [4.186, 8.78, 11.789], [0.166, 2.249, 6.06], [3.303, 5.57, 6.502], [10.382, 2.548, 13.035], [5.41, 5.811, 7.893], [2.508, 6.942, 6.92], [5.269, 7.75, 12.434], [8.924, 8.945, 12.236], [7.66, 8.975, 9.495], [2.224, 7.022, 8.512], [3.272, 8.268, 6.427], [9.987, 6.098, 8.158], [8.67, 9.215, 6.718], [1.891, 0.118, 5.886], [8.472, 8.376, 10.763], [4.352, 3.371, 7.764], [6.572, 1.4, 12.117], [10.084, 5.055, 5.755], [0.534, 0.724, 6.59], [10.106, 4.567, 10.136], [1.067, 7.062, 6.208], [2.941, 2.887, 12.81], [9.401, 7.655, 13.089], [8.748, 9.251, 8.339], [8.274, 3.358, 5.346], [9.363, 3.619, 7.785], [5.638, 2.512, 8.352], [5.689, 6.016, 10.51], [5.939, 0.787, 10.795], [2.532, 5.211, 14.121], [0.457, 5.468, 11.21], [4.597, 10.316, 5.787], [0.81, 0.624, 8.219], [6.348, 6.304, 9.093], [3.047, 4.496, 12.737], [2.602, 4.835, 15.687], [2.168, 0.381, 9.109], [7.698, 5.417, 9.088], [8.89, 5.59, 14.743], [1.928, 4.886, 11.59], [1.903, 9.17, 20.415], [2.244, 0.448, 19.724], [7.134, 8.757, 21.082], [1.951, 0.8, 24.221], [1.835, 2.494, 19.803], [10.042, 6.181, 17.258], [3.7, 7.199, 24.653], [3.7, 10.006, 24.594], [7.199, 10.008, 24.601], [7.202, 1.949, 24.652], [3.701, 4.756, 24.599], [6.932, 6.094, 20.19], [6.829, 2.331, 18.168], [3.746, 6.256, 19.847], [8.941, 4.803, 22.645], [8.878, 7.55, 19.332], [8.95, 7.524, 22.838], [8.95, 0.802, 24.224], [5.449, 10.051, 22.64], [8.4, 1.131, 20.05], [1.397, 0.286, 17.014], [2.032, 5.317, 20.682], [0.044, 9.048, 21.006], [1.951, 6.051, 24.226], [9.11, 4.769, 19.228], [6.836, 3.427, 20.897], [8.94, 10.052, 22.64], [5.452, 4.483, 18.483], [7.199, 4.759, 24.607], [5.45, 4.803, 22.644], [5.452, 0.801, 24.225], [2.712, 6.163, 16.646], [5.364, 4.91, 20.412], [3.748, 8.74, 21.047], [3.7, 1.947, 24.651], [0.202, 3.387, 23.126], [0.156, 4.377, 17.824], [3.689, 7.217, 18.008], [1.948, 4.798, 22.643], [1.914, 8.259, 18.62], [3.703, 8.637, 23.123], [1.952, 2.272, 22.834], [5.451, 7.524, 22.84], [1.948, 10.047, 22.638], [4.864, 2.885, 17.372], [9.012, 6.023, 20.707], [0.198, 10.006, 24.591], [0.202, 7.199, 24.651], [0.665, 3.572, 21.017], [1.888, 4.438, 18.899], [0.201, 8.636, 23.122], [9.123, 3.637, 16.722], [7.201, 3.392, 23.128], [8.733, 9.554, 20.113], [7.202, 7.2, 24.654], [3.702, 3.388, 23.125], [0.306, 2.396, 18.537], [9.757, 3.725, 14.669], [0.202, 1.948, 24.65], [8.949, 6.053, 24.229], [5.453, 2.274, 22.84], [6.96, 9.76, 18.786], [5.5, 9.638, 20.335], [5.452, 6.052, 24.229], [8.951, 2.276, 22.837], [0.2, 4.757, 24.597], [0.461, 6.445, 20.768], [3.214, 0.174, 17.778], [3.558, 3.696, 20.929], [1.951, 7.521, 22.836], [5.295, 10.08, 14.529], [7.2, 8.641, 23.126], [4.558, 5.124, 12.57], [10.406, 8.289, 17.073], [3.298, 2.224, 18.331], [1.137, 4.132, 15.982], [6.229, 9.388, 16.588], [8.926, 1.456, 17.491], [7.64, 6.092, 17.758], [1.454, 1.309, 12.263], [4.832, 0.903, 16.856], [3.875, 3.87, 15.995], [3.608, 9.832, 14.567], [3.109, 9.256, 12.964], [8.005, 2.993, 14.43], [5.569, 7.126, 17.353], [9.709, 9.954, 18.372], [0.186, 9.451, 15.187], [7.63, 9.448, 13.051], [8.123, 0.994, 13.601], [6.876, 1.981, 19.913], [5.405, 1.088, 20.223], [9.957, 10.235, 12.253], [10.287, 1.561, 15.409], [8.101, 7.941, 16.685], [7.773, 0.35, 15.926]]}, "structure_after_r2SCAN": {"cell_angstrom": [10.5, 10.5, 30.0], "elements": "O Si O O O O O O O O O O O Si Si Si O O Si Si O O O O Si Si O Si Si O Si O Si O O O O Si O Si Si O O O Si O O O O O Si O O O O O O O Si O Si O Si O O Si Si Si Si O O O Hf O O Hf Hf O O O O O O O O O O O O Hf O O O Hf O Hf O O O O O O Hf O Hf O O Hf Hf Hf O O Hf O O O Hf Hf O O O O Hf O Hf Hf O Hf O Hf O Hf O O Hf Hf O O O Hf O O O Hf O Th O O Th Th Th Th O O Ge O O O O O O Th Ge O O O O O", "tags": "011001110001000011001101111100011001001110000010100101100001111000110011111211222221112122211112112122211122112122221122112121221122211222111212111111111111111111111111", "positions_angstrom": [[9.02, 7.674, 6.227], [8.734, 6.306, 13.236], [3.232, 9.243, 16.268], [6.569, 7.898, 8.837], [5.704, 0.952, 7.879], [4.181, 9.431, 18.662], [7.196, 6.102, 12.686], [4.684, 10.218, 11.169], [7.184, 9.766, 6.29], [5.627, 4.313, 5.661], [6.888, 3.154, 7.546], [2.371, 1.486, 10.22], [9.786, 10.264, 6.187], [10.114, 6.482, 6.565], [3.222, 9.884, 6.508], [6.782, 3.162, 5.918], [9.902, 5.364, 12.506], [2.088, 0.678, 14.544], [4.653, 4.762, 6.927], [9.652, 3.538, 6.202], [3.335, 7.847, 10.803], [0.766, 7.013, 10.684], [3.261, 10.345, 8.06], [5.556, 2.188, 9.94], [5.666, 6.261, 12.106], [1.964, 7.842, 9.917], [1.662, 9.448, 9.865], [0.726, 0.566, 15.497], [9.175, 4.836, 8.824], [6.327, 1.685, 5.427], [5.993, 0.391, 6.355], [6.954, 10.369, 9.958], [4.136, 8.82, 11.828], [0.166, 2.249, 6.06], [3.303, 5.57, 6.502], [10.334, 2.639, 13.061], [5.41, 5.811, 7.893], [2.508, 6.942, 6.92], [5.236, 7.802, 12.459], [8.904, 9.04, 12.225], [7.644, 8.99, 9.487], [2.224, 7.022, 8.512], [3.272, 8.268, 6.427], [9.987, 6.098, 8.158], [8.67, 9.215, 6.718], [1.891, 0.118, 5.886], [8.46, 8.425, 10.768], [4.352, 3.371, 7.764], [6.551, 1.426, 12.121], [10.084, 5.055, 5.755], [0.534, 0.724, 6.59], [10.094, 4.573, 10.146], [1.067, 7.062, 6.208], [2.907, 2.968, 12.884], [9.425, 7.747, 13.053], [8.748, 9.251, 8.339], [8.274, 3.358, 5.346], [9.363, 3.619, 7.785], [5.638, 2.512, 8.352], [5.675, 6.046, 10.514], [5.915, 0.798, 10.806], [2.462, 5.357, 14.109], [0.431, 5.5, 11.211], [4.597, 10.316, 5.787], [0.81, 0.624, 8.219], [6.348, 6.304, 9.093], [3.012, 4.572, 12.768], [2.481, 5.043, 15.692], [2.168, 0.381, 9.109], [7.698, 5.417, 9.088], [8.852, 5.742, 14.733], [1.891, 4.905, 11.6], [1.664, 9.391, 20.469], [1.997, 0.681, 19.79], [6.903, 9.025, 21.158], [1.718, 1.075, 24.296], [1.619, 2.738, 19.873], [9.873, 6.426, 17.324], [3.467, 7.473, 24.728], [3.467, 10.28, 24.668], [6.966, 10.282, 24.676], [6.969, 2.224, 24.727], [3.467, 5.031, 24.674], [6.747, 6.293, 20.243], [6.648, 2.566, 18.214], [3.536, 6.513, 19.888], [8.707, 5.078, 22.72], [8.671, 7.765, 19.414], [8.716, 7.799, 22.912], [8.716, 1.077, 24.298], [5.216, 10.326, 22.715], [8.192, 1.357, 20.096], [1.219, 0.441, 17.028], [1.821, 5.573, 20.74], [-0.186, 9.309, 21.085], [1.718, 6.325, 24.301], [8.939, 5.001, 19.257], [6.623, 3.666, 20.968], [8.706, 10.326, 22.714], [5.222, 4.67, 18.575], [6.965, 5.033, 24.682], [5.216, 5.077, 22.719], [5.218, 1.076, 24.3], [2.563, 6.378, 16.641], [5.135, 5.165, 20.471], [3.512, 9.016, 21.126], [3.467, 2.221, 24.726], [-0.032, 3.662, 23.2], [0.004, 4.62, 17.806], [3.485, 7.471, 18.018], [1.715, 5.073, 22.718], [1.702, 8.517, 18.657], [3.469, 8.911, 23.197], [1.718, 2.547, 22.909], [5.217, 7.798, 22.915], [1.715, 10.322, 22.713], [4.667, 3.076, 17.44], [8.825, 6.215, 20.757], [-0.035, 10.281, 24.666], [-0.032, 7.473, 24.726], [0.442, 3.834, 21.087], [1.677, 4.688, 18.969], [-0.032, 8.91, 23.196], [8.976, 3.857, 16.74], [6.967, 3.667, 23.203], [8.511, 9.757, 20.137], [6.969, 7.475, 24.729], [3.468, 3.662, 23.2], [0.129, 2.64, 18.581], [9.67, 3.86, 14.636], [-0.031, 2.222, 24.725], [8.716, 6.328, 24.304], [5.22, 2.549, 22.914], [6.741, 9.976, 18.856], [5.274, 9.889, 20.399], [5.218, 6.326, 24.304], [8.717, 2.55, 22.912], [-0.034, 5.032, 24.671], [0.261, 6.717, 20.839], [3.004, 0.395, 17.864], [3.338, 3.964, 21.019], [1.717, 7.796, 22.911], [5.144, 10.193, 14.606], [6.967, 8.916, 23.2], [4.524, 5.194, 12.595], [10.203, 8.538, 17.098], [3.089, 2.452, 18.402], [1.015, 4.356, 15.996], [6.068, 9.61, 16.667], [8.772, 1.715, 17.54], [7.452, 6.295, 17.821], [1.399, 1.441, 12.227], [4.612, 1.103, 16.914], [3.748, 4.085, 16.042], [3.458, 9.917, 14.617], [3.052, 9.288, 13.009], [7.94, 3.114, 14.39], [5.386, 7.355, 17.446], [9.507, 10.189, 18.418], [-0.069, 9.707, 15.186], [7.614, 9.514, 13.062], [8.076, 1.065, 13.638], [6.686, 2.232, 19.966], [5.207, 1.336, 20.26], [9.91, 10.347, 12.23], [10.193, 1.804, 15.474], [7.916, 8.148, 16.752], [7.643, 0.545, 15.992]]}, "run_times": ["melt and quench of 2 cells with the learned potential PET-MAD, 64 runs (168 atoms): 3,576 to 6,918 s each on 4 vCPUs (AMD EPYC, Intel Xeon).", "r²SCAN relaxation, 127 runs (168 atoms): 183 to 1,219 s each on 16 vCPUs (AMD EPYC, Intel Xeon).", "HSE06 single point, 4 runs (168 atoms): 518 to 1,259 s each on 16 vCPUs (AMD EPYC, Intel Xeon)."]}